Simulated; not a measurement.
{"formula": "Na2CdSnS4", "space_group": "I-4", "property": "relaxed structure and ground state", "method": {"name": "vdW-DF3-opt2", "program": "VASP 6.6.1", "in_general": "The crystal is relaxed with density functional theory in VASP, a plane-wave PAW code, using vdW-DF3-opt2, a nonlocal van der Waals functional, with spin. DFT starts from a learned potential's guess (PET-MAD or PET-OMat) where that lies near the starting structure, and from the starting structure too where the guess goes far. A few collinear magnetic orders are tried wherever a moment survives, and the relaxation keeps the starting symmetry unless such an order lowers it. All this is at 0 K, for perfectly ordered crystals, without zero-point energy, spin–orbit coupling or a Hubbard U. VASP gives the energies, forces and stresses, and our own optimiser moves the atoms and the cell, with the stress corrected for the finite cutoff."}, "values": {"volume_Å3_per_atom": 26.43, "density_g_per_cm3": 3.18, "formation_energy_eV_per_atom": -0.813, "band_gap_eV": 1.78, "least_direct_gap_eV": 1.78, "magnetic_order": "none"}, "structure": {"cell": {"a": 6.463, "c": 10.122}, "sites": [["Na", "2a", 0, 0, 0], ["Na", "2c", 0, 0.5, 0.25], ["Cd", "2b", 0, 0, 0.5], ["Sn", "2d", 0, 0.5, 0.75], ["S", "8g", 0.2145, 0.2637, 0.6253]], "relaxed_in": "vdW-DF3-opt2", "starting_structure": "a calculated one from the Materials Project", "before_relaxation": {"space_group": "C2", "cell": {"a": 9.004, "b": 10.498, "c": 6.467, "beta": 133.8}, "sites": [["Na", "2a", 0, 0, 0], ["Na", "2b", 0, 0.2537, 0.5], ["Cd", "2a", 0, 0.4873, 0], ["Sn", "2b", 0, 0.7374, 0.5], ["S", "4c", 0.2115, 0.6117, 0.4719], ["S", "4c", 0.2296, 0.8597, 0.9403]]}}, "notes_on_the_results": {"notes": ["Relaxed Na₂CdSnS₄: space group I-4, 8 atoms in the primitive cell, 26.43 Å³ per atom, 3.18 g/cm³", "The crystal began in space group C2 with 8 atoms in the primitive cell, and ended within 0.03 Å of this higher symmetry.", "Neighbours: Na1 has 4 S at 2.71 Å [NaS₄ tetrahedron, angles 103 to 124°]. Na2 has 4 S at 2.81 Å [NaS₄ tetrahedron, angles 102 to 127°]. Cd has 4 S at 2.54 Å [CdS₄ tetrahedron, angles 104 to 120°]. Sn has 4 S at 2.42 Å [SnS₄ tetrahedron, angles 106 to 117°]. S has 1 Sn at 2.42 Å, 1 Cd at 2.54 Å and 2 Na at 2.71 and 2.81 Å.", "Formation energy: −0.813 eV per atom, from bcc Na (space group Im-3m), hcp Cd (space group P6_3/mmc), white Sn (space group I4_1/amd; vdW-DF3-opt2 puts this form 13 meV per atom lower than grey Sn) and orthorhombic S₈ (space group Fddd).", "Magnetism: no moments survive from a start with parallel spins.", "Band gap (vdW-DF3-opt2): 1.78 eV, direct, at Γ."]}, "run_times": {"this_calculation": ["VASP, vdW-DF3-opt2 single point (8 atoms, 3×3×3 k-mesh, spin-polarised, light settings): 33 s on 16 vCPUs (Intel Xeon).", "The learned potential PET-OMat, finite-difference Hessian to precondition DFT's relaxation, 3 runs (8 atoms): 10 to 11 s each on 4 vCPUs (AMD EPYC), summing to 32 s.", "VASP, vdW-DF3-opt2 relaxation, 3 runs (8 atoms): from 81 s (3×3×3 k-mesh, 3 steps) to 94 s (5×5×5 k-mesh, 3 steps) on 16 vCPUs, summing to 4.4 min.", "VASP, vdW-DF3-opt2 single point with band energies (8 atoms, 4×4×4 k-mesh, bands at 65 k-points): 73 s on 16 vCPUs (AMD EPYC).", "Together these used 1.7 vCPU-hours."]}}